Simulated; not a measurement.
{"formula": "Ag2SnF8", "space_group": "C2/m", "property": "magnetic ground state among collinear orders", "method": {"name": "r²SCAN", "program": "our DFT code", "known_error": "On insulators without a U in our tests, it told rightly whether a magnet has a net moment or is an antiferromagnet in 124 of 135, missed measured ordered moments by 0.4 μB on average, and gave an order to 9 of 22 that really have none. Its competing phases and elements may have used one too. Put on one zero, their energies agreed within 0.13 meV per atom in nine of ten, but about one magnetic run in fifty ended in another state."}, "notes": ["The moments are spins alone, and a site's is that within a sphere whose radius is about 0.4 of its atom's shortest bond.", "A label such as F1 counts that element's sites, in the structure's order.", "The values with spin–orbit coupling rest on a further run, with no atom moved and the spins started along c. All the others leave it out."], "caution": "Some of these results are doubtful; see the notes after them.", "values": {"magnetic_order": "antiferromagnetic", "kind_of_order_is_decided_in_this_method": true, "net_moment_μB_per_formula_unit": 0.0, "site_moments_μB": {"Ag": [0.54, -0.54], "F1": [0.05, -0.05], "F2": [0.19, -0.19], "F3": [0.03, -0.03]}, "with_spin_orbit": {"sizes_of_spin_moments_μB": {"Ag": 0.54, "F": {"from": 0.03, "to": 0.19}}}, "without_it_on_the_same_k_points": {"sizes_of_spin_moments_μB": {"Ag": 0.54, "F": {"from": 0.03, "to": 0.19}}}, "list_of_orders": [{"order": "the ground state's order (spins opposed in none of the Ag–Ag pairs at 3.36 Å, all at 3.59 Å, none at 4.41 Å and all at 4.76 Å)", "energy_meV_per_magnetic_atom": -4.0}, {"order": "spins opposed in none of the Ag–Ag pairs at 3.36 Å, all at 3.59 Å, half at 4.41 Å and all at 4.76 Å", "energy_meV_per_magnetic_atom": -3.6}, {"order": "spins opposed in none of the Ag–Ag pairs at 3.36 Å, none at 3.59 Å, half at 4.41 Å and none at 4.76 Å", "energy_meV_per_magnetic_atom": -3.2}, {"order": "spins opposed in none of the Ag–Ag pairs at 3.36 Å, none at 3.59 Å, all at 4.41 Å and none at 4.76 Å", "energy_meV_per_magnetic_atom": -2.9}, {"order": "parallel spins", "energy_meV_per_magnetic_atom": 0}]}, "structure": {"cell": {"a": 9.144, "b": 7.233, "c": 4.759, "beta": 101.72}, "sites": [["Ag", "4i", 0.359, 0, 0.7135], ["Sn", "2a", 0, 0, 0], ["F", "4i", 0.1289, 0, 0.7099], ["F", "4i", 0.4163, 0, 0.2379], ["F", "8j", 0.1312, 0.1904, 0.2151]], "relaxed_in": "r²SCAN", "starting_structure": "a calculated one from the Alexandria database"}, "ground_state": {"method": "r²SCAN", "program": "our DFT code", "energy_above_hull_meV_per_atom": 33}, "repeats": [{"of": "relaxation and ground state", "report": ["VASP relaxed Ag₂SnF₈ again in r²SCAN, from our DFT code's structure but with its own starting spins, with VASP's own PAW files and energies of the elements. Our DFT code's values are in brackets.", "It has space group C2/m, with a = 9.151 Å (9.144 Å), b = 7.220 Å (7.233 Å), c = 4.763 Å (4.759 Å), β = 101.70° (101.72°), and no atom shifted by more than 0.012 Å within the cell.", "Formation energy: −1.914 eV per atom (−1.907).", "Volume: 14.01 Å³ per atom (14.01).", "Gap: 0.32 eV (0.81).", "Net moment: 2.00 μB per formula unit (0.00).", "Largest site moment: 0.56 μB (0.54).", "Magnetism: undecided, since the lowest states are too close to rank with confidence. One has opposed spins and no net moment, and the results here are for another, which is ferromagnetic, with a net moment of 2.00 μB per formula unit (μ₀M = 0.151 T). The pairs that F bridges at over 140° are Ag–F–Ag at 4.76 Å (156°). The moments within atomic spheres, whose radii are about 0.4 of each atom's shortest bond and so grow with it, are Ag 0.56, F1 0.06, F2 0.23, F3 0.04 μB.", "No state is clearly lower than this one, of those found from 13 collinear starts. On the structure relaxed from parallel spins, rougher runs with fewer k-points give the states these energies in meV per Ag, by the share of Ag–Ag pairs that are opposed: none at 3.36 Å, none at 3.59 Å, all at 4.41 Å and none at 4.76 Å, −11.3; all at 3.36 Å, all at 3.59 Å, none at 4.41 Å and none at 4.76 Å, −10.1; none at 3.36 Å, all at 3.59 Å, all at 4.41 Å and all at 4.76 Å, −6.5; none at 3.36 Å, all at 3.59 Å, none at 4.41 Å and all at 4.76 Å, −4.9; parallel, 0. With the full k-points, and relaxed only where that promised a gain, the best other state lies 2.7 meV per Ag lower. That is within these runs' error, and here parallel spins are shown. The gap depends on the order: in r²SCAN and on the same k-points, the other state, with opposed spins and no net moment, has a gap that is 0.18 eV wider. The list leaves out further states, from −3.5 up.", "The rougher runs and the final ones disagree by far more than their k-points explain, so they probably reached different fillings of the orbitals. So the differences from parallel spins in the list aren't couplings of the spins and aren't counted as such, and the order is in doubt."], "run_times": {"this_calculation": ["VASP, r²SCAN single point, 7 runs (11 atoms, light settings): from 4.2 min (30 k-points, spin-polarised) to 9.2 min (96 k-points, spin-polarised) on 4 vCPUs (AMD EPYC), summing to 51 min.", "VASP, r²SCAN single point, 15 runs (spin-polarised): from 3.6 min (11 atoms, 147 k-points) to 24 min (22 atoms, 72 k-points) on 16 vCPUs, summing to 2.1 h.", "The learned potential PET-OMat, finite-difference Hessian to precondition DFT's relaxation (11 atoms): 9 s on 4 vCPUs (Intel Xeon).", "VASP, r²SCAN relaxation (11 atoms, 60 k-points, spin-polarised, 3 steps): 4.4 min on 16 vCPUs (Intel Xeon).", "VASP, r²SCAN single point with band energies (11 atoms, 144 k-points, bands at 251 k-points, spin-polarised): 11 min on 16 vCPUs (Intel Xeon).", "Together these used 41 vCPU-hours."]}}], "notes_on_the_results": {"notes": ["By their coarse meshes of k-points, the list's energies can be several meV off.", "Spins are parallel out to 3.35 Å, and opposed in all of the Ag–Ag pairs at 3.59 Å and in none at 4.42 Å. The pairs that F bridges at over 140° are Ag–F–Ag at 4.76 Å (156°), all opposed.", "This is the lowest state found from 13 collinear starts. The list's distances and energies, per Ag, are from rougher runs with fewer k-points, on the structure relaxed from parallel spins. With the two compared states relaxed and with the full k-points, this state lies 4.3 meV per Ag below parallel spins. In rougher runs, whose k-points may differ, another magnetic order has nearly the lowest one's energy, and a gap in r²SCAN that is about 0.3 eV narrower. The list leaves out further states, from −1.6 up.", "Without a U, the gap in r²SCAN of a compound with moments on an open d shell can be several times too narrow."]}}